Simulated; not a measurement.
{"material": "amorphous TeO₂", "defect": "H in place of O", "method": "These results are calculated by density functional theory, in the hybrid HSE06 unless a key names another functional. The film is modelled by 6 periodic cells, with no surface, which were chosen from 8 for a low energy and a wide gap. First the learned potential PET-MAD-S 1.6 quenched them from the melt at about 50 K/ps, with springs to keep hot anions from pairing. r²SCAN then aged each by keeping whichever of over 100 local disturbances lowered it, and r²SCAN+rVV10 relaxed it to zero stress. Plain r²SCAN then relaxed its atoms once more. Each site is a random O atom of a cell. The film only relaxes about the defect, and isn't melted or annealed with it, so an impurity that was there during growth may be bonded otherwise. Our plane-wave PAW DFT code relaxed each charge at fixed volume and spin, first in r²SCAN (500 eV) from distorted starts and from the neighbouring charges' structures, and then in HSE06 (450 eV) from the best of those, at Γ. Spin–orbit coupling and zero-point motion are left out. Charged cells have Kumagai and Oba's correction, and vertical levels that of Gake et al., both in our own code, with the film's dielectric constants from perturbation theory in r²SCAN, at Γ in one to three of its cells.", "known_error": "In our tests, mostly on vacancies, H and main-group guests in oxides and nitrides, a site's thermodynamic level in HSE06 moved by 0.05 eV in VASP at the same structures (root mean square), by 0.2 in a cell four times as large, and by 0.2 with 60% more starts, which moved a mean of six sites by 0.1. Most hardly moved, and a few by 1 eV or more. Those starts moved HSE06's vertical levels by 0.4 eV, and formation energies in both HSE06 and r²SCAN by 0.2, apart from two sites in Si₃N₄. Where we compared them, HSE06's gaps of such cells lay from about 1.5 eV under measured ones (SiO₂ and AlN) to about 1 over (Nb₂O₅), so whether a level near an edge is in a real film's gap isn't settled.", "check_against_measurements": "In HSE06, eleven vertical levels in amorphous oxides were 0.9 eV from measured absorption, photoemission and detrapping energies (root mean square), which misses our bar of 0.6, though an absorption also has the attraction that these leave out. The error in a change was 1.2 eV, against 2.1 for predicting none. HSE06's thermodynamic levels in two silicate glasses failed against redox potentials in melts: under 80% of pairs were in order, and changes were worse than predicting none. A melt compensates each charge and these cells don't, and the errors follow the defect's charge, by about 1 eV for each unit.", "definitions": "A level is the Fermi level at which two relaxed charges are equal in energy, whatever barrier lies between them. A vertical level keeps the atoms of its first charge, and has no attraction between electron and hole. Each method's edges are its own highest filled and lowest empty levels of the same cell with nothing added. They can be tail states, and they and the film's own traps can lie on the miscoordinated atoms that a fast quench leaves. U is the level at which a charge gains an electron less that at which it loses one. It is given only at sites where every carrier is on or beside the defect, so its mean needn't be the difference of the mean levels. A carrier counts as spread if under about half of it lies in a sphere of 15 atoms' volume. So small a cell can't hold a shallow, hydrogen-like state. A state with no unpaired electron is spin-restricted. Each method has its own state of each charge, which is the lowest that it found, except that one with a spread carrier has to be 0.7 eV lower to count, and one with a carrier trapped elsewhere 0.5 eV. Charges that weren't tried can be lower, as the film itself can trap further carriers. A bond is any contact within 0.45 Å of the covalent radii's sum that no third atom bridges at over 80°. Formation energies have the Fermi level at the method's own valence edge, and exchange atoms with H₂ molecules and O₂ molecules. They leave out what the glass itself gained, where undoing the defect shows a gain.", "charges_tried": ["+1", "0", "−1"], "sites": 6, "levels": [{"charges": "+1/0", "above_valence_edge_in_hse06_ev": {"mean": 2.86, "standard_deviation": 0.23, "sites": 6}, "below_conduction_edge_in_hse06_ev": {"mean": 1.07, "standard_deviation": 0.24, "sites": 6}, "above_valence_edge_by_site_in_hse06_ev": [2.63, 2.8, 3.0, 2.99, 2.57, 3.15], "above_valence_edge_where_all_carriers_are_on_or_beside_the_defect_in_hse06_ev": {"mean": 2.83, "standard_deviation": 0.24, "sites": 5}, "above_valence_edge_in_r2scan_ev": {"mean": 2.29, "standard_deviation": 0.21, "sites": 6}, "notes_on_hse06": ["At 5 of the 6 sites the spin changes on the atoms beside the H, and hardly on the H itself.", "At 1 of the 6 sites a carrier lies mainly on the film's atoms beyond the defect's first neighbours at charge 0, in a trap that the film has anyway or that the defect made."]}, {"charges": "0/−1", "above_valence_edge_in_hse06_ev": {"mean": 1.81, "standard_deviation": 0.52, "sites": 6}, "below_conduction_edge_in_hse06_ev": {"mean": 2.11, "standard_deviation": 0.49, "sites": 6}, "above_valence_edge_by_site_in_hse06_ev": [2.09, 2.24, 2.27, 1.76, 0.91, 1.58], "above_valence_edge_where_all_carriers_are_on_or_beside_the_defect_in_hse06_ev": {"mean": 1.72, "standard_deviation": 0.52, "sites": 5}, "above_valence_edge_in_r2scan_ev": {"mean": 1.4, "standard_deviation": 0.5, "sites": 6}, "notes_on_hse06": ["At 5 of the 6 sites the spin changes on the atoms beside the H, and hardly on the H itself.", "At 1 of the 6 sites a carrier lies mainly on the film's atoms beyond the defect's first neighbours at charge 0, in a trap that the film has anyway or that the defect made."]}, {"charges": "+1/−1", "above_valence_edge_in_hse06_ev": {"mean": 2.33, "standard_deviation": 0.31, "sites": 6}, "below_conduction_edge_in_hse06_ev": {"mean": 1.59, "standard_deviation": 0.29, "sites": 6}, "above_valence_edge_by_site_in_hse06_ev": [2.36, 2.52, 2.63, 2.37, 1.74, 2.37], "above_valence_edge_in_r2scan_ev": {"mean": 1.85, "standard_deviation": 0.31, "sites": 6}}], "vertical_levels": [{"from_charge": "0", "to_charge": "+1", "above_valence_edge_in_hse06_ev": {"mean": 0.42, "standard_deviation": 0.16, "sites": 5}, "below_conduction_edge_in_hse06_ev": {"mean": 3.49, "standard_deviation": 0.18, "sites": 5}, "above_valence_edge_by_site_in_hse06_ev": [0.31, 0.45, null, 0.6, 0.21, 0.55], "notes_on_hse06": ["At 1 of the 6 sites there is no value, as a carrier lay away from the defect, the orbital nearest the gap wasn't the defect's, the changed state wasn't found on it, or a calculation failed. The mean leaves such sites out."]}, {"from_charge": "0", "to_charge": "−1", "above_valence_edge_in_hse06_ev": {"mean": 3.11, "standard_deviation": 0.21, "sites": 5}, "below_conduction_edge_in_hse06_ev": {"mean": 0.81, "standard_deviation": 0.23, "sites": 5}, "above_valence_edge_by_site_in_hse06_ev": [2.98, 3.19, null, 3.44, 3.06, 2.9], "notes_on_hse06": ["At 1 of the 6 sites there is no value, as a carrier lay away from the defect, the orbital nearest the gap wasn't the defect's, the changed state wasn't found on it, or a calculation failed. The mean leaves such sites out."]}, {"from_charge": "−1", "to_charge": "0", "above_valence_edge_in_hse06_ev": {"mean": 0.83, "standard_deviation": 0.54, "sites": 6}, "below_conduction_edge_in_hse06_ev": {"mean": 3.1, "standard_deviation": 0.51, "sites": 6}, "above_valence_edge_by_site_in_hse06_ev": [1.12, 1.33, 1.4, 0.41, 0.08, 0.62]}], "u_by_charge_in_hse06_ev": {"0": {"mean": -1.11, "standard_deviation": 0.54, "sites": 5}}, "states_in_hse06": [{"charge": "+1", "sites_where_it_is_the_lowest_of_the_charges_tried_somewhere_in_the_gap": 6, "sites_by_unpaired_electrons": {"0": 6}, "bonds_of_the_added_H": {"Te": {"mean_number": 0.7, "mean_length_angstrom": 1.69}, "O": {"mean_number": 0.3, "mean_length_angstrom": 0.98}}, "formation_energy_in_hse06_ev": {"mean": 0.08, "standard_deviation": 0.59, "sites": 6}, "formation_energy_in_r2scan_ev": {"mean": 0.75, "standard_deviation": 0.55, "sites": 6}}, {"charge": "0", "sites_by_where_its_carriers_lie": {"on or beside the defect": 5, "some trapped elsewhere in the film": 1}, "sites_where_it_is_the_lowest_of_the_charges_tried_somewhere_in_the_gap": 0, "sites_by_unpaired_electrons": {"1": 6}, "sites_by_element_with_most_spin": {"Te": 6}, "the_guests_spin_and_bonds_are_of": "the 5 of these sites with no carrier elsewhere", "spin_on_the_added_H_where_the_state_has_unpaired_electrons": {"mean": 0.05, "standard_deviation": 0.02, "sites": 5}, "bonds_of_the_added_H": {"Te": {"mean_number": 1.0, "mean_length_angstrom": 1.67}}, "formation_energy_in_hse06_ev": {"mean": 2.94, "standard_deviation": 0.48, "sites": 6}, "formation_energy_in_r2scan_ev": {"mean": 3.04, "standard_deviation": 0.47, "sites": 6}}, {"charge": "−1", "sites_by_where_its_carriers_lie": {"on or beside the defect": 6}, "sites_where_it_is_the_lowest_of_the_charges_tried_somewhere_in_the_gap": 6, "sites_by_unpaired_electrons": {"0": 6}, "bonds_of_the_added_H": {"Te": {"mean_number": 0.7, "mean_length_angstrom": 1.67}, "O": {"mean_number": 0.3, "mean_length_angstrom": 0.98}}, "formation_energy_in_hse06_ev": {"mean": 4.74, "standard_deviation": 0.78, "sites": 6}, "formation_energy_in_r2scan_ev": {"mean": 4.45, "standard_deviation": 0.76, "sites": 6}}], "film": {"cells": 6, "atoms_in_a_cell": {"O": 68, "Te": 34}, "atoms_of_all_its_cells_by_number_of_bonds_in_r2scan": {"O": {"1": 22, "2": 363, "3": 23}, "Te": {"3": 36, "4": 129, "5": 39}}, "density_in_r2scan_rvv10_g_per_cm3": 5.56, "static_dielectric_constant_in_r2scan": 26.13, "electronic_dielectric_constant_in_r2scan": 4.64, "gap_in_hse06_ev": 3.92, "gap_in_r2scan_ev": 3.1, "cells_found_to_trap_one_hole_stably_with_nothing_added_in_hse06": "6 of 6", "level_of_that_hole_above_valence_edge_in_hse06_ev": {"mean": 0.71, "standard_deviation": 0.07, "sites": 6}, "cells_found_to_trap_one_electron_stably_with_nothing_added_in_hse06": "6 of 6", "level_of_that_electron_above_valence_edge_in_hse06_ev": {"mean": 3.03, "standard_deviation": 0.13, "sites": 6}}, "run_times": ["a batch of r²SCAN relaxations in our DFT code, 124 runs (102 atoms): 14 to 893 s each on 16 vCPUs (AMD EPYC).", "a batch of HSE06 relaxations in our DFT code, 33 runs (2 to 102 atoms): 13 to 923 s each on 16 vCPUs (AMD EPYC).", "a batch of HSE06 single points in our DFT code, 6 runs (102 atoms): 119 to 242 s each on 16 vCPUs (AMD EPYC)."]}